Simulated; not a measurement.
{"formula": "Cs2SnI5Br", "space_group": "I4mm", "property": "spin–orbit splittings at the band edges", "method": {"name": "r²SCAN with spin–orbit coupling", "program": "dft", "known_error": "In our tests on 11 semiconductors with no atom heavier than tellurium, r²SCAN's split-off energies were typically 5% under the measured ones (in Carrier and Wei, arXiv:cond-mat/0403409), while its gaps are usually too narrow, and its spin splittings have had only one test against measurement (Sakano et al., arXiv:1205.3005)."}, "notes": ["The bands, and so the gap, were made self-consistent with spin–orbit coupling, with no atom moved."], "caution": "Some of these results are doubtful; see the notes after them.", "values": {"r²SCAN_gap_without_the_coupling_eV": 0.39, "r²SCAN_gap_with_the_coupling_eV": 0.31, "valence_top_at": "Γ", "conduction_bottom_at": "Γ", "valence_spin_splitting_meV": 0, "valence_spin_splitting_coefficient_α_eV_Å": 0.08, "conduction_spin_splitting_meV": 0, "conduction_spin_splitting_coefficient_α_eV_Å": 0.24}, "measured": ["Measured on Cs2SnI5Br (alloy, Fm-3m): band gap 1.38 eV (film, optical absorption edge).", "Measured on Cs2SnI5Br (alloy, Fm-3m): optical gap 1.38 eV (film, UV-vis-NIR absorption edge)."], "structure": {"cell": {"a": 8.16, "c": 11.427}, "sites": [["Cs", "4b", 0, 0.5, 0], ["Sn", "2a", 0, 0, 0.2482], ["I", "2a", 0, 0, 0.4995], ["I", "8c", 0.2485, 0.2485, 0.2492], ["Br", "2a", 0, 0, 0.0166]], "relaxed_in": "r²SCAN+rVV10", "starting_structure": "a calculated one from the Alexandria database"}, "ground_state": {"method": "r²SCAN+rVV10", "program": "dft", "energy_above_hull_meV_per_atom": 6, "magnetic_order": "none"}, "notes_on_the_results": {"notes": ["r²SCAN's gap with the coupling, 0.31 eV, is well under HSE06's with spin–orbit coupling, 0.75, which can make the spin splittings many times too large.", "Without the coupling, the valence edge at Γ has three levels within 101 meV. With it, the second pair of levels there lies 55 meV lower than the first, and the third 421 meV lower. The closest fit to one threefold level has a split-off energy of 386 meV. That doesn't count as a value, since without the coupling another level lies 395 meV lower, and the coupling here may be strong enough to mingle the two.", "Without the coupling, the conduction edge isn't a threefold level that lies clear of the other bands, so it gets no split-off energy.", "Spins at the valence edge: the band's two branches lie within 1 meV of each other. Near Γ they part by 2αk, with a linear coefficient α of 0.08 eV Å across [0 0 1] and next to nothing along it. The spins circle round the point at right angles to k, in Rashba's pattern. Their component along any one axis makes up at most 50% of their squared length, with each direction of k weighted by its splitting squared. Rashba's pattern makes up 100% of the spins' squared length, with the same weights.", "Spins at the conduction edge: the band's two branches lie within 1 meV of each other. Near Γ they part by 2αk, with a linear coefficient α of 0.24 eV Å across [0 0 1] and next to nothing along it. The spins circle round the point at right angles to k, in Rashba's pattern. Their component along any one axis makes up at most 50% of their squared length, with each direction of k weighted by its splitting squared. Rashba's pattern makes up 100% of the spins' squared length, with the same weights.", "The remaining notes are on the crystal's structure and ground state.", "In r²SCAN+rVV10, a gap as narrow as this crystal's is often half the real one, or less."]}, "run_times": {"this_property": ["r²SCAN single point, 2 runs (9 atoms): 11 s (3×3×3 k-mesh) and 26 s (5×5×5 k-mesh) on 4 vCPUs (Intel Xeon).", "r²SCAN single point with band energies, 2 runs (9 atoms, 75 k-points): 21 s (bands at 3 k-points) and 61 s (bands at 59 k-points) on 4 vCPUs (Intel Xeon).", "r²SCAN+SOC single point with band energies (9 atoms, 75 k-points, with a search for the band edges over many further k-points): 62 s on 16 vCPUs (Intel Xeon).", "Together these used 24 vCPU-minutes."]}}